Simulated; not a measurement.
{"formula": "CdSb2", "space_group": "P4_32_12", "property": "electric field gradients and quadrupole couplings", "method": {"name": "r²SCAN+rVV10", "program": "dft", "known_error": "In our tests on 74 crystals, 83 quadrupole couplings of various elements lay typically 10% from the measured ones, and within 25% four times in five, though small ones can be far off."}, "notes": ["The gradients are for atoms at rest. Vzz is the tensor's principal value of largest size. A coupling is the size of eQVzz/h, for the isotope's tabulated quadrupole moment Q (Stone, IAEA, INDC(NDS)-0833, 2021). A site's number counts its element's sites in the structure's order.", "Spin–orbit coupling is left out, which can move the gradients at and beside Sb. In our tests it moved some heavy elements' by next to nothing, and Bi's in Bi₂Se₃ by over half.", "The remaining notes are on the crystal's structure and ground state.", "Without spin–orbit coupling, a narrow gap in r²SCAN+rVV10 of a compound of Sb, Te, Hg or Tl can be too wide as well as too narrow."], "structure": {"cell": {"a": 6.173, "c": 22.24}, "sites": [["Cd", "8b", 0.1441, 0.3603, 0.3009], ["Sb", "8b", 0.0087, 0.0204, 0.377], ["Sb", "8b", 0.1718, 0.3098, 0.804]], "relaxed_in": "r²SCAN+rVV10", "starting_structure": "a guess, made by putting other elements into another crystal's structure, and relaxing or resizing it with learned potentials"}, "values": {"sites": {"Cd": {"Vzz_1e21_V_per_m2": -3.04, "asymmetry": 0.73}, "Sb1": {"Vzz_1e21_V_per_m2": -30.5, "asymmetry": 0.65, "Vzz_axis": "at 90° to its shortest bond (to Sb)", "isotope": "121Sb", "quadrupole_coupling_size_MHz": 401, "highest_NQR_line_MHz": 112}, "Sb2": {"Vzz_1e21_V_per_m2": -27.5, "asymmetry": 0.62, "Vzz_axis": "at 88° to its shortest bond (to Sb)", "isotope": "121Sb", "quadrupole_coupling_size_MHz": 361, "highest_NQR_line_MHz": 102}}}, "ground_state": {"method": "r²SCAN+rVV10", "program": "dft", "energy_above_hull_meV_per_atom": 37, "magnetic_order": "none"}, "notes_on_the_results": {"notes": ["By Löwdin's projections, Sb1's p orbital along the axis of Vzz holds 1.58 electrons, and the two across it 1.07 each on average; Sb2's p orbital along the axis of Vzz holds 1.55 electrons, and the two across it 1.07 each on average. These counts move charge from anions to cations, so they compare only between sites with like neighbours, and to about 0.03 electron. In our tests such counts followed large changes of a gradient, but not always those of about 10%.", "The remaining notes are on the crystal's structure and ground state.", "Another structure of this formula, one built by analogy with a form of CdAs₂, in space group I4_122, lies 17 meV per atom below the crystal."]}, "run_times": {"this_property": ["r²SCAN+rVV10 single point with electric field gradients (24 atoms, 50 k-points): 27 s on 16 vCPUs (AMD EPYC).", "r²SCAN+rVV10 single point (24 atoms, 50 k-points): 45 s on 16 vCPUs (AMD EPYC).", "Together these used 19 vCPU-minutes."]}}